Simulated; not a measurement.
{"formula": "PtCuAuIn", "space_group": "I-4m2", "property": "Mössbauer parameters", "of": {"nucleus": "197Au"}, "method": {"name": "r²SCAN", "program": "dft", "known_error": "Those of linear gold(I) were 11 to 38% too small, and those of square-planar gold(III) up to 1.9 mm/s off, most of all where the measured one is near zero."}, "notes": ["Spin–orbit coupling is left out, which can move the gradients at and beside Pt, Au and In. In our tests it moved some heavy elements' by next to nothing, and Bi's in Bi₂Se₃ by over half."], "values": {"sites": {"Au": {"isomer_shift_mm_per_s": null, "quadrupole_splitting_mm_per_s": 1.64, "Vzz_1e21_V_per_m2": 15.4, "asymmetry": 0, "Vzz_axis": "along c"}}}, "structure": {"cell": {"a": 4.015, "c": 7.965}, "sites": [["Pt", "2a", 0, 0, 0], ["Cu", "2c", 0, 0.5, 0.25], ["Au", "2b", 0, 0, 0.5], ["In", "2d", 0, 0.5, 0.75]], "relaxed_in": "r²SCAN", "starting_structure": "a calculated one from the Alexandria database"}, "ground_state": {"method": "r²SCAN", "program": "dft", "energy_above_hull_meV_per_atom": 84, "magnetic_order": "none"}, "notes_on_the_results": {"notes": ["The parameters are for atoms at rest. Velocities are for the γ ray of 77.3 keV. The splitting has the sign of eQVzz, for the ground level's tabulated quadrupole moment Q of +547 mb (Stone, IAEA, INDC(NDS)-0833, 2021).", "At Au the isomer shift comes out as +1.17 mm/s.", "By Löwdin's projections in the DFT code, Au's d orbitals hold 9.64 electrons, and dxy + dx²−y² − (dxz + dyz)/2 − dz² is −0.01, with z along the axis of Vzz. These counts move charge from anions to cations, so they compare only between sites with like neighbours, and to about 0.03 electron. A positive imbalance makes Vzz more positive, but uneven p orbitals, which aren't counted, often outweigh it.", "The isomer shift is against a source in Pt, from the density at the nucleus by a straight line that is fitted to the measured shifts of 12 sites. It misses those by nearly a fifth of their range, so the shift isn't given as a value."]}, "run_times": {"this_property": ["r²SCAN single point with electric field gradients (4 atoms, 16,000 k-points): 95 s on 4 vCPUs (Intel Xeon).", "r²SCAN single point with electric field gradients on a coarser k-mesh as a check (4 atoms, 6,400 k-points): 36 s on 4 vCPUs (Intel Xeon).", "r²SCAN single point (4 atoms, 3,456 k-points): 34 s on 4 vCPUs (Intel Xeon).", "Together these used 11 vCPU-minutes."]}}